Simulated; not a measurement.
{"formula": "KNaTeO4", "space_group": "P2_1/m", "property": "spin–orbit splittings at the band edges", "method": {"name": "r²SCAN with spin–orbit coupling", "program": "dft", "known_error": "In our tests on 11 semiconductors with no atom heavier than tellurium, r²SCAN's split-off energies were typically 5% under the measured ones (in Carrier and Wei, arXiv:cond-mat/0403409), while its gaps are usually too narrow, and its spin splittings have had only one test against measurement (Sakano et al., arXiv:1205.3005)."}, "notes": ["The bands, and so the gap, were made self-consistent with spin–orbit coupling, with no atom moved.", "The crystal has an inversion, which with time reversal keeps every level twofold, so no band's spins are split.", "Coordinates of k are in the reciprocal axes of the conventional cell.", "The remaining notes are on the crystal's structure and ground state.", "The gap in r²SCAN is typically 20 to 30% too narrow, by our tests."], "structure": {"cell": {"a": 6.132, "b": 6.143, "c": 7.096, "beta": 106.95}, "sites": [["K", "2e", 0.2257, 0.25, 0.448], ["Na", "2e", 0.3153, 0.25, 0.9673], ["Te", "2e", 0.7727, 0.25, 0.8348], ["O", "2e", 0.9501, 0.25, 0.6693], ["O", "2e", 0.9667, 0.25, 0.0828], ["O", "4f", 0.4259, 0.5207, 0.2092]], "relaxed_in": "r²SCAN", "starting_structure": "a calculated one from the Alexandria database"}, "values": {"r²SCAN_gap_without_the_coupling_eV": 3.44, "r²SCAN_gap_with_the_coupling_eV": 3.44, "valence_top_at": "near k = (0.21, 0, 0.13)", "conduction_bottom_at": "Γ", "valence_spin_splitting_meV": 0, "valence_spin_splitting_coefficient_α_eV_Å": 0, "conduction_spin_splitting_meV": 0, "conduction_spin_splitting_coefficient_α_eV_Å": 0}, "ground_state": {"method": "r²SCAN", "program": "dft", "energy_above_hull_meV_per_atom": 103, "magnetic_order": "none"}, "notes_on_the_results": {"notes": ["Without the coupling, neither edge is a threefold level that lies clear of the other bands, so no split-off energy is given."]}, "run_times": {"this_property": ["r²SCAN+SOC single point with band energies (14 atoms, 36 k-points, with a search for the band edges over many further k-points): 12 s on 16 vCPUs (Intel Xeon)."]}}